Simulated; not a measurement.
{"title": "Diffusion of In through TaC, by C vacancies", "series": ["Guests in TaC, on the C site", "In in conducting carbides, on a non-metal's site"], "method": "Plane-wave PAW DFT in our DFT code, in a neutral periodic cell of the ideal crystal, of fixed size, at 0 K, with no zero-point energy or spin–orbit coupling. The learned potential PET-OMat-S 1.0 proposed starting structures, and gives none of the values. r²SCAN relaxed them with quicker settings: a 2×2×2 k-mesh, a smearing of 0.2 eV, coarser grids, larger cores for a host's late metals, and plane waves that fade out around 390 eV. r²SCAN's energies are single points at those structures, on a 5×5×5 mesh (interpolated from a coarser one) with that cutoff at 390 eV and a search for lower electronic and magnetic states, and are extrapolated from a smearing of 0.1 eV to none. PBEsol, RPBE and optB86b-vdW gave single points on the coarse mesh, with spin only where r²SCAN has moments and with those structures stretched to each one's own lattice, and take r²SCAN's correction for the mesh. Tantalum has 13 valence electrons.", "search": "The potential found 6 forms and tried 65 paths between them. r²SCAN then made 7 relaxations, screened the saddles that could matter by single points, and made 3 climbing-image elastic bands, from bent starts. No saddle's vibrations were calculated. The search allows one vacancy, within 5.7 Å of the guest, and at most one host atom on a wrong site, so it leaves out clusters of vacancies. This is diffusion through the perfect lattice, while in a real film grain boundaries are often much faster.", "definitions": "The migration barrier is the highest saddle of the lowest path found on which the guest can travel without end, over the defect's lowest form. The pair has to travel as a whole, so the vacancy must also get round the guest, or leave it and come back. A binding energy is positive where the two attract. The activation energies are the highest saddle over the lone guest on its site, with and without the cost of making the vacancy, and hold at low temperature while few guests are paired. But where a vacancy costs less than the binding energy, most guests on these sites are paired in equilibrium, so the one with equilibrium vacancies counts from the pair, and equals the migration barrier. Clusters aren't allowed for. A guest that prefers another sort of site has to pay that difference too. A removed host atom goes to a reservoir at either of two limits. Each is where the host meets that pure element (body-centred cubic Ta; diamond) or, if that comes first, where the other element's vacancies cost nothing. Each method has its own limits, which are named as in r²SCAN. These are outer bounds, which ignore antisites, the host's other compounds and any that the guest would form. A relaxation volume is by how much the defect would swell a free crystal, and directions are on the conventional cell's three axes.", "known_errors": "Against measurements, the main method's activation energies with equilibrium vacancies, taken at a pure element's chemical potential or midway between the two and not at these records' narrower limits, were 51% off on average (2.25 eV, and at worst 101% too high, for Mo in MoSi₂) for 10 cases in TiC, ZrC, NbC, NiAl, MoSi₂, TiSi₂, CoSi₂ and TiN, and 9 were too high. That misses our mark for the values. The other functionals erred alike. The cell's size and the search's limits explain a part. The rest, which wasn't tested, is probably that real samples are off stoichiometry, and diffuse by clusters of defects or along boundaries. So diffusion in a real film may be many decades faster. The barrier wasn't checked apart from the other terms. In tests, a final mesh 1.6 times as dense moved 9 barriers by 0.01 eV on average (0.4% of their size, and 0.03 eV at most), and 21 vacancies' formation energies by 0.03 eV on average (1.4% of their size, and 0.13 eV at most). Cells of twice the size moved 14 barriers by 0.09 eV on average (3.0% of their size, and 0.39 eV at most), and 12 vacancies' formation energies by 0.07 eV on average (2.3% of their size, and 0.29 eV at most). VASP in our DFT code's place moved 7 barriers by 0.01 eV on average (0.3% of their size, and 0.02 eV at most), and 4 vacancies' formation energies by 0.01 eV on average (0.3% of their size, and 0.02 eV at most). The search can miss a lower path or form. Of 53 routes that a test searched again, twice as hard and with other potentials, 4 ended with a saddle or a resting form over 0.1 eV lower, and 2 with one that much higher, by up to 23% of the barrier. Binding energies are less sure in proportion. The denser mesh moved 7 of them by 0.03 eV on average (9% of their size, and 0.06 eV at most), and the larger cells moved 10 by 0.04 eV (10%, and 0.14 eV at most).", "host": {"name": "TaC", "structure": "rock salt", "space_group": "Fm-3m (225)", "r²SCAN lattice constants, Å": [4.462, 4.462, 4.462], "r²SCAN bulk modulus, GPa": 336, "supercell": "128 sites, at least 12.62 Å from their images", "formation energy, eV per atom": {"r²SCAN": -0.74, "PBEsol": -0.68, "RPBE": -0.65, "optB86b-vdW": -0.7}, "r²SCAN mean Bader charges, e": {"Ta": 2.01, "C": -2.01}, "r²SCAN chemical potentials, in eV from the pure elements'": {"Ta-rich (where C vacancies cost nothing)": {"Ta": -0.85, "C": -0.63}, "C-rich": {"Ta": -1.48, "C": 0.0}}}, "values": {"migration barrier, eV": {"r²SCAN": 3.11, "PBEsol": 3.11, "RPBE": 2.86, "optB86b-vdW": 3.14}, "vacancy's formation energy, eV": {"against pure C": {"r²SCAN": 0.63, "PBEsol": 0.43, "RPBE": 0.42, "optB86b-vdW": 0.6}, "Ta-rich (where C vacancies cost nothing)": {"r²SCAN": 0.0, "PBEsol": 0.0, "RPBE": 0.0, "optB86b-vdW": 0.0}, "C-rich": {"r²SCAN": 0.63, "PBEsol": 0.43, "RPBE": 0.42, "optB86b-vdW": 0.6}}, "activation energy with equilibrium vacancies, eV": {"Ta-rich (where C vacancies cost nothing)": {"r²SCAN": 3.11, "PBEsol": 3.11, "RPBE": 2.86, "optB86b-vdW": 3.14}, "C-rich": {"r²SCAN": 3.52, "PBEsol": 3.39, "RPBE": 3.11, "optB86b-vdW": 3.52}}, "binding energy of the lowest pair, eV": {"r²SCAN": 0.22, "PBEsol": 0.15, "RPBE": 0.17, "optB86b-vdW": 0.22}, "activation energy at a fixed concentration of vacancies, eV": {"r²SCAN": 2.89, "PBEsol": 2.97, "RPBE": 2.69, "optB86b-vdW": 2.92}, "r²SCAN binding energy of a pair 5.46 Å apart, eV": 0.07, "the path's highest hop that moves the guest": {"in which": "the guest moves 2.97 Å", "its top over the lowest pair, eV": {"r²SCAN": 2.83, "PBEsol": 2.94, "RPBE": 2.71, "optB86b-vdW": 2.96}}, "directions": "That barrier is for travel in all three dimensions.", "agreement": "r²SCAN, PBEsol, RPBE and optB86b-vdW put the migration barrier from 2.86 to 3.14 eV, a spread of 9% of r²SCAN's value."}, "rates": {"about": "Each is log₁₀ of a rate in s⁻¹, as ν exp(−E/kT) with that functional's energy. ν is 11 THz, the frequency in a sine-shaped well of the limiting hop's r²SCAN height, length and mass. That leaves out the entropy and the number of equivalent hops, which can add two or more decades, and an error of 0.1 eV is 0.75 decades at 400 °C.", "one pair's passages over the highest saddle": {"100 °C": {"r²SCAN": -28.9, "PBEsol": -29.0, "RPBE": -25.6, "optB86b-vdW": -29.4}, "400 °C": {"r²SCAN": -10.2, "PBEsol": -10.3, "RPBE": -8.4, "optB86b-vdW": -10.5}, "800 °C": {"r²SCAN": -1.6, "PBEsol": -1.6, "RPBE": -0.4, "optB86b-vdW": -1.7}}}, "the lowest form, in r²SCAN": {"form": "The guest is on a site of C, 0.1 Å from its centre. Empty site: C (4.4 Å from the guest).", "guest's nearest atoms' distances, Å": {"Ta": [2.51, 2.52, 2.52, 2.52, 2.52, 2.56], "C": [3.1, 3.1, 3.1, 3.1, 3.16, 3.17, 3.17, 3.17, 3.24, 3.24, 3.25, 3.25]}, "guest's Bader charge, e": -0.57, "guest's Bader volume, Å³": 16.9, "guest's moment, μB": 0.0, "relaxation volume, Å³": 15.0, "atoms around the guest (x y z from it, Å)": "Ta 2.51 0.00 0.00; Ta -0.11 -0.01 2.51; Ta -0.11 2.51 -0.01; Ta -0.11 0.00 -2.51; Ta -0.11 -2.51 0.00; Ta -2.56 0.00 0.00; C 2.14 0.00 2.24; C 2.14 2.24 0.00; C 2.14 -2.24 0.00; C 2.14 0.00 -2.25; C -0.10 2.24 2.24; C -0.10 -2.24 -2.24; C -0.10 -2.24 2.24; C -0.10 2.24 -2.24; C -2.33 -2.25 0.00; C -2.34 0.00 -2.25; C -2.34 2.25 0.00; C -2.34 0.00 2.25"}, "the highest saddle, in r²SCAN": {"on a hop in which": "an atom of C moves 3.16 Å", "that atom's nearest atoms' distances, Å": {"Ta": [2.02, 2.03, 2.18, 2.52], "In": [2.09], "C": [2.47]}, "guest's nearest atoms' distances, Å": {"C": [2.09], "Ta": [2.5, 2.51, 2.53, 2.53, 2.56, 2.56]}, "guest's Bader charge, e": -0.28, "guest's Bader volume, Å³": 15.6, "guest's moment, μB": 0.0, "relaxation volume, Å³": 22.1, "atoms around the guest (x y z from it, Å)": "C -1.24 0.85 1.45; Ta 0.00 -2.50 -0.06; Ta 2.51 0.03 -0.04; Ta -0.03 0.05 -2.53; Ta -0.13 2.53 -0.07; Ta 0.16 -0.11 2.55; Ta -2.55 0.09 -0.11; C -2.25 -2.16 -0.02; C 2.22 -2.21 -0.04; C 0.00 -2.21 2.23; C 2.18 2.26 -0.01; C -0.03 -2.20 -2.26; C 2.20 0.04 -2.26; C 2.26 0.02 2.23; C -0.04 2.29 -2.25; C -2.28 0.04 -2.28; C -2.36 2.38 -0.13"}, "path": {"about": "Energies here are r²SCAN's with the quicker settings, over form A, which is the lowest with the final ones. These hops can be repeated without end, and each round advances the guest by 1.58 Å along [1 -1 0] on average.", "forms": {"A": {"energy, eV": 0.0, "form": "The guest is on a site of C, 0.1 Å from its centre. Empty site: C (4.4 Å from the guest)."}, "B": {"energy, eV": 0.14, "form": "The guest is on a site of C, 0.09 Å from its centre. Empty site: C (3.1 Å from the guest)."}}, "hops": [{"from": "B", "to": "B", "in which": "an atom of C moves 3.16 Å", "top, eV": 3.01}, {"from": "B", "to": "B", "in which": "the guest moves 2.97 Å", "top, eV": 2.7}]}, "run_times": ["r²SCAN relaxation of the perfect supercell, in our DFT code (128 atoms): 65 s on 16 vCPUs (AMD EPYC).", "r²SCAN single points at the full cutoff, on the fine mesh with a search for lower electronic states, and on the coarse mesh, in our DFT code, 7 runs (127 to 128 atoms): 585 to 1,698 s each on 16 vCPUs (AMD EPYC, Intel Xeon).", "single points in PBEsol, RPBE, optB86b-vdW, in our DFT code, 4 runs (127 to 128 atoms): 100 to 603 s each on 8 vCPUs (AMD EPYC, AMD EPYC 9755).", "relaxations of a reference crystal or molecule in each functional, in our DFT code, 8 runs (1 to 8 atoms): 4 to 25 s each on 8 vCPUs (AMD EPYC).", "a search for forms and paths with the learned potential PET-OMat-S 1.0, which only proposes structures (127 atoms): 958 s on 8 vCPUs (AMD EPYC).", "a stretch of the search for the lowest path, which is many r²SCAN relaxations and elastic bands, in our DFT code, 2 runs (127 atoms): 853 to 3,066 s each on 16 vCPUs (Intel Xeon).", "a search for single sites' forms with the learned potential PET-OMat-S 1.0, which only proposes structures, 2 runs (127 to 128 atoms): 56 to 240 s each on 4 vCPUs (Intel Xeon).", "r²SCAN relaxations of one site, in our DFT code, 2 runs (127 to 128 atoms): 63 to 77 s each on 8 vCPUs (AMD EPYC)."]}